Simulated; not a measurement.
{"property": "adsorption energy", "adsorbate": "HfCp2Me2", "adsorbate_name": "bis(cyclopentadienyl)dimethylhafnium", "adsorbate_formula": "C12H16Hf", "surface": "α-cristobalite SiO₂(101) with 4.9 single silanols per nm²", "series": ["Adsorption of compounds of Hf on α-cristobalite SiO₂(101) with 4.9 single silanols per nm², changing the ligands", "Adsorption of the compounds MCp2Me2 on α-cristobalite SiO₂(101) with 4.9 single silanols per nm², changing the central atom M", "Adsorption of HfCp2Me2 on hydroxylated crystalline oxides, changing the oxide", "Adsorption of HfCp2Me2 on the metals, nitrides and oxides that meet in selective deposition, changing the surface"], "definition": "The energy of the slab with one adsorbate, less those of the relaxed clean slab and the free adsorbate, so that a negative one means binding. It has no zero-point, thermal or spin–orbit term.", "method": "Plane-wave PAW DFT, with a dipole correction and Gaussian smearing of 0.01 eV, extrapolated to none. r²SCAN+rVV10 relaxed the slabs at a cutoff of 570 eV with the Γ point. rev-vdW-DF2, RPBE-D3, HSE06-D3 and ωB97M-V are self-consistent single points on those structures, at 510 eV (570 for ωB97M-V). D3 is the dftd3 library's, with zero damping for RPBE and Becke–Johnson damping for HSE06. The free adsorbate is in a box, at Γ, relaxed from a conformer that the learned potential OrbMol chose. The DFT code's cutoffs are the middle of a smooth edge, and its single points have its search for lower electronic states. The slab's runs have no spin, and that with the adsorbate was tested for a magnetic state.", "slab": "The slab was cut from the bulk crystal, with two sheets of tetrahedra. Its lowest layers are held at the bulk's places, and their cut bonds are capped with H. Its top was annealed with the learned potential PET-MAD-S 1.6, and r²SCAN+rVV10 then chose among several forms. Its cell has 64 O, 32 Si and 16 H, and one adsorbate on one side, which is 0.61 per nm².", "search": "The learned potential PET-MAD with D3 and another learned potential proposed poses from 240 starts and 48 further moves. DFT took a few steps in 14 trials, and went on to relax 3. The search was for the whole molecule, and didn't look for its reactions, whose products may lie much lower. A further search with PET-MAD, from 80 more starts, let the molecule's ligands slip on its metal, and DFT's trials include its best whole poses. Starts were put in contact, so a barrier may lie between the gas and a structure here.", "known_errors": "Against 14 measured energies of small molecules on hydroxylated silica, r²SCAN+rVV10 failed our check. It missed them by 0.51 eV on average (95% of their mean), mostly binding too strongly, and changes between like cases by 0.30 eV (326%). The other methods' errors in the energies were 83% in rev-vdW-DF2, 78% in RPBE-D3, 101% in HSE06-D3 and 93% in ωB97M-V. All but one of those cases set a powder against the best site of a small patch of glass, which has deep hollows and strained Si. They leave out additions across a Si–O bond, by a rule made after the first results. On quartz, the one crystal, r²SCAN+rVV10's error was 5%. None of those adsorbates had Hf. In 76 adsorptions of molecules on silicon and, less often, its oxide and nitride, mostly weak ones, the mean differences from our values corrected to CCSD(T) were 8% (0.05 eV) for r²SCAN+rVV10, 10% for rev-vdW-DF2, 12% for ωB97M-V, 15% for RPBE-D3 and 17% for HSE06-D3. In 70 random cases, two searches that were at least as thorough as this one differed by over 0.05 eV in five (by up to 1.2 eV, or about 50%), and in a sixth only one of them found a minimum with the molecule whole. So a lower structure is missed in a few per cent or more. In 25 cases, 1.3 to 2 times the area moved the energy by 0.02 eV on average (1%), and 0.19 at most. In 27 cases on nine crystalline faces, a slab half as thick again moved it by 0.01 eV on average (1%) and 0.08 at most, but on rutile TiO₂(110) the thickness moved it by up to 0.3 eV (12%).", "adsorption_energy_eV": {"r²SCAN+rVV10": -0.86, "rev-vdW-DF2": -0.73, "RPBE-D3": -0.75, "HSE06-D3": -0.94, "ωB97M-V": -0.92}, "agreement": "The 5 functionals agree on the sign. They span 0.21 eV, or 24% of r²SCAN+rVV10's value.", "log10_of_the_desorption_rate_per_s": {"about": "Only an estimate, which takes the binding energy for the barrier. Its prefactor of 1e16 per second is assumed, and could be off by two or three powers of ten. Each 0.1 eV of error in the energy is about another, and r²SCAN+rVV10 mostly binds too strongly, so the true rate is probably higher, and may lie outside the range. A reaction may come first.", "150 °C": {"r²SCAN+rVV10": 6, "range_over_the_functionals": [5, 7]}, "300 °C": {"r²SCAN+rVV10": 8, "range_over_the_functionals": [8, 10]}}, "in_r²SCAN+rVV10": {"geometry": {"about": "A bond here is a distance within 0.4 Å of the sum of two covalent radii, or 0.3 Å with H.", "binding": "No atom of it is within bonding distance of the surface, and it has no ordinary hydrogen bond.", "pair_that_comes_nearest_to_a_bond_ang": {"adsorbate C to surface H": 2.4}, "height_of_its_lowest_C_over_the_outermost_O_ang": 0.94, "its_most_changed_bonds_free_and_adsorbed_ang": {"Hf–C": [[2.525, 2.492], [2.493, 2.524], [2.525, 2.546], [2.534, 2.548]], "C–C": [[1.412, 1.423], [1.419, 1.412], [1.412, 1.418], [1.412, 1.417]]}, "largest_move_in_the_slab_but_for_H_ang": {"O": 0.37}, "shortest_distance_to_its_periodic_images_ang": 7.2}, "parts_of_the_energy_eV": {"straining_the_slab": 0.13, "straining_the_adsorbate": 0.01, "joining_the_two_in_those_shapes": -1.0}, "rVV10's_term_within_the_whole_eV": -0.47, "bader_charges_e": {"net_on_the_adsorbate's_atoms": 0.03}, "dipole_of_the_free_adsorbate_debye": 1.79, "shift_of_the_vacuum_level_on_adsorption_eV": -0.02, "other_relaxed_structures": [{"binding": "No atom of it is within bonding distance of the surface, and it has no ordinary hydrogen bond.", "energy_from_the_same_zero_eV": -0.83}], "structure": {"about": "In Å, from the slab's nearest atom, with z along the outward normal.", "cell_ang": [[12.857, 0.0, 0.0], [-2.052, 12.692, 0.0], [0.0, 0.0, 29.0]], "adsorbate": ["Hf 3.91 0.62 2.35", "C 5.56 -1.28 2.68", "C 5.18 -1.27 1.32", "C 5.68 -0.07 0.74", "C 6.37 0.65 1.75", "C 6.29 -0.09 2.95", "H 5.32 -2.04 3.40", "H 4.62 -2.04 0.81", "H 5.53 0.25 -0.27", "H 6.83 1.62 1.63", "H 6.68 0.21 3.90", "C 2.22 1.73 0.85", "C 2.49 0.45 0.32", "C 2.00 -0.52 1.23", "C 1.42 0.18 2.32", "C 1.56 1.56 2.09", "H 2.49 2.67 0.40", "H 2.98 0.25 -0.63", "H 2.06 -1.59 1.11", "H 0.97 -0.28 3.19", "H 1.25 2.35 2.75", "C 4.47 2.77 2.67", "H 5.32 2.86 3.35", "H 3.63 3.33 3.09", "H 4.75 3.27 1.74", "C 3.48 0.14 4.49", "H 3.13 -0.89 4.66", "H 2.71 0.80 4.88", "H 4.38 0.27 5.11"], "nearest_atoms_of_the_slab": ["H 0.00 0.00 0.00", "O 5.48 0.80 -2.63", "H 7.83 -0.54 -0.29", "O 2.96 -3.20 -0.59", "O 4.29 -1.50 -2.01", "O 3.11 1.84 -2.73", "H 5.82 2.86 -0.72", "H 8.47 2.21 -0.51", "O 4.90 2.84 -1.03", "Si 5.33 -0.77 -3.01", "O 1.70 -1.70 -2.42", "H 2.46 -4.02 -0.50", "O 8.07 3.07 -0.66", "O 8.37 -0.23 -1.03", "H 4.71 5.46 -0.40", "Si 4.67 2.19 -2.51", "O 0.59 1.70 -2.02", "Si 3.04 -2.53 -2.06", "O 6.78 -1.44 -2.85", "O -0.75 -0.09 -0.60", "O 1.75 4.03 -2.59", "Si 1.64 2.46 -2.97", "H -0.88 -2.63 -0.78", "H 1.96 6.16 -0.67", "Si 8.29 -1.01 -2.46", "O 4.29 6.29 -0.65"]}}, "orbital_levels_from_the_vacuum_eV": {"about": "A thin slab's edges differ from a thick crystal's, and may be those of either face. An empty level within 1.2 eV of the vacuum is left out.", "r²SCAN+rVV10": {"clean_slab_over_the_whole_zone": {"highest_filled": -8.31, "lowest_empty": -1.59}, "free_adsorbate": {"highest_filled": -5.95, "lowest_empty": -1.53}, "with_the_adsorbate_on_the_mesh": {"highest_filled": -6.17, "lowest_empty": -1.79, "shares_of_those_on_the_adsorbate": [1.0, 0.95]}}, "HSE06": {"clean_slab_over_the_whole_zone": {"highest_filled": -9.17, "lowest_empty": -1.4}, "free_adsorbate": {"highest_filled": -6.48}, "with_the_adsorbate_on_the_mesh": {"highest_filled": -6.72, "lowest_empty": -1.45, "shares_of_those_on_the_adsorbate": [1.0, 0.81]}}}, "runs_below": "They are those on the slab with its adsorbate, and any that ran out of memory. The references' had like inputs, and are left out with their warnings. The first steps were stopped after six on purpose, which the DFT code can call a failure.", "run_times": ["relaxations with a learned potential, and not DFT (141 atoms): 62 s on one shared H100.", "search for poses with the learned potential PET-MAD-S 1.6.0 and D3, 2 runs (141 atoms): 1,143 to 1,935 s each on 16 vCPUs (AMD EPYC, Intel Xeon).", "r²SCAN+rVV10 first steps from several poses in the DFT code, 4 runs (141 atoms): 265 to 493 s each on 8 vCPUs (AMD EPYC).", "r²SCAN+rVV10 relaxation, 3 runs (141 atoms): 227 to 444 s each on 8 vCPUs (AMD EPYC).", "run in the DFT code that needed more memory, 2 runs: 161 to 182 s each on 8 vCPUs (AMD EPYC).", "r²SCAN+rVV10 single point, 2 runs (141 atoms): 126 to 142 s each on 16 vCPUs (AMD EPYC).", "rev-vdW-DF2 and RPBE single points (141 atoms): 68 s on 8 vCPUs (AMD EPYC).", "HSE06 single point (141 atoms): 19 s on one H200.", "ωB97M-V single point (141 atoms): 24 s on one H200."]}